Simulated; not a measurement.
{"material": "amorphous SiO₂/largely crystalline HfO₂ with an oxide layer of Cs, at 3.6×10¹⁴ cations/cm²", "family": "thinner and thicker dipole layers between amorphous silica and largely crystalline hafnia", "design": {"dopant": "Cs", "codopant": null, "share": 50, "cations": 4}, "added_cations_1e14_per_cm2": {"Cs": 3.63}, "method": "Learned potentials made this structure. NEP89 quenched the two films, and PET-MAD relaxed them, and then, with every mass set to 25 u, melted the middle of the stack at 5000 K, held it at 3200 K for 4.5 ps, cooled it to 1400 K in 9 ps and then to 100 K, and relaxed it. r²SCAN at 500 eV (PAW, Γ point, dipole correction) then relaxed it for up to 12 steps, towards 0.12 eV/Å. Atoms tagged 0 stayed where the potentials put them, and those tagged 2 moved as one body. The undoped stacks' and crystalline oxides' values were calculated beforehand in the DFT code, with the same PAW files. A threshold shift is the vacuum step of a blank, which is the same stack with a layer of HfO₂, less this stack's. The blank's layer has as many cations as this one. What HSE06 adds to the blank is taken from a blank with eight. No cell was tested for whether bonds still join the silica to the hafnia.", "check_against_measurements": "At this dose the method failed its check. With La, Al and Y, mean shifts from the blank were 0.165 V off, where predicting no shift gives 0.166, though the three came out in the measured order. From the stack with no layer, which wasn't the check's zero, they were 0.05 V off. The measured values were interpolated or scaled from other doses, and the other elements and quantities are unchecked at this one. No measured shift was compared for Cs.", "limits": "There is no silicon channel, gate metal or fixed charge, and the layer was put at the interface by hand. The potentials have no explicit long-range electrostatics. PET-MAD's energies favour large dipoles more than r²SCAN's do, so it probably exaggerates differences between layers. The slab's free faces can set its gap. The melt's height is fixed by an assumed volume for each oxide, which the added thickness mostly repeats.", "note": "This is one small glass. Its step scatters from glass to glass by 0.6 to 1.2 V, depending on the layer, so only the mean of many is a prediction. A state's shares are as the DFT code divides it among the atoms, and another division would give other shares.", "zero_of_the_shifts": "The blank only adds HfO₂ to HfO₂, which should shift nothing, yet its vacuum step lies 0.21 ± 0.05 V from that of the stack with no layer, for an unknown cause. So the zero of these shifts is unsure by about that much, and those from the blank were mostly more negative than the measured ones.", "threshold_shift_of_all_cells_V": {"mean": -1.535, "standard_error": 0.116, "cells": 126, "mean_from_the_stack_with_no_layer": -1.317}, "r2SCAN": {"vacuum_step_hafnia_less_silica_eV": -1.323, "slab_gap_eV": 3.61, "highest_filled_state_shares": {"O": 0.93, "Si": 0.05, "Hf": 0.0, "Cs": 0.01}, "lowest_empty_state_shares": {"O": 0.39, "Si": 0.0, "Hf": 0.61, "Cs": 0.0}, "threshold_shift_V": -0.051, "largest_force_left_eV_per_angstrom": 0.103, "dopants": {"Cs": {"effective_coordination_number": 6.61, "oxygen_bond_angstrom": 3.188, "share_of_its_oxygens_on_Si": 0.52, "share_of_its_oxygens_on_Hf": 0.61}}, "Si_O_Si_bridges": 46, "oxygens_on_one_Si": 4, "O_O_bonds": 0}, "structure_from_the_learned_potentials": {"cell_angstrom": [10.5, 10.5, 28.0], "elements": "O O O O Si O Si O O O O O Si O O Si Si Si O Si Si O O O Si O Si O O Si O O O Si O O O O O Si Si O O Si O O O O O Si Si O O O O O O Si Si O Si O O O Si Si O O Si O O Si O Hf Hf O O O O O O O O O O O O Hf O O Hf Hf O O O Hf Hf O O Hf O Hf Hf O Hf Hf Hf Hf O O Hf O Hf O O O O O O O O O O Hf O O O O Hf Hf Hf Hf O O O O Hf O Hf O O Hf O O O Cs Cs Cs Cs O", "tags": "010011110010000101000110111100010010000011101100100010111111000110101101212112222211122112221222111211121121112222121111211121222112122222212111111111", "positions_angstrom": [[7.958, 3.794, 7.414], [6.014, 8.571, 9.853], [5.118, 6.359, 5.114], [9.864, 5.05, 5.863], [2.875, 9.708, 9.337], [0.796, 2.824, 9.55], [3.392, 4.373, 10.857], [7.038, 7.4, 11.867], [9.252, 0.925, 7.565], [0.346, 1.408, 5.432], [5.02, 4.12, 11.346], [6.62, 9.999, 7.428], [1.799, 3.466, 8.376], [5.679, 4.941, 7.202], [5.818, 0.955, 5.255], [0.887, 8.27, 13.648], [1.825, 1.175, 6.11], [5.933, 8.536, 11.468], [1.164, 7.209, 6.321], [4.845, 2.131, 5.805], [5.746, 4.946, 5.57], [6.539, 3.425, 9.438], [6.955, 2.206, 11.703], [1.703, 10.051, 6.115], [0.887, 1.384, 10.3], [4.56, 8.002, 12.171], [7.835, 6.374, 10.885], [7.603, 4.839, 11.407], [5.318, 7.782, 7.443], [0.31, 5.913, 6.895], [3.46, 8.271, 5.769], [2.549, 3.634, 11.93], [8.858, 8.914, 8.594], [5.643, 9.071, 8.377], [2.785, 8.679, 10.567], [2.117, 8.838, 8.194], [7.311, 4.863, 5.105], [4.976, 3.59, 5.053], [1.847, 2.175, 7.398], [2.095, 8.552, 6.595], [8.944, 7.342, 9.027], [9.81, 8.032, 14.01], [7.697, 0.524, 9.762], [9.296, 1.217, 5.936], [0.876, 9.656, 12.77], [3.125, 3.928, 9.247], [4.357, 10.012, 8.695], [9.771, 6.56, 7.92], [9.366, 6.991, 10.616], [6.4, 3.652, 7.886], [5.002, 7.804, 5.843], [8.697, 2.614, 5.36], [1.614, 8.241, 15.124], [8.28, 0.032, 5.386], [10.303, 0.286, 9.766], [8.762, 0.144, 12.1], [6.272, 10.088, 11.893], [8.99, 0.027, 8.881], [7.426, 0.648, 11.36], [1.933, 7.351, 12.729], [6.719, 10.214, 5.79], [3.318, 1.574, 5.532], [5.481, 2.404, 7.316], [0.493, 1.504, 11.903], [10.239, 0.338, 12.795], [8.514, 4.124, 5.917], [2.293, 0.621, 9.904], [6.064, 8.851, 5.166], [6.518, 3.65, 11.004], [7.502, 6.548, 9.271], [1.253, 4.799, 7.627], [3.089, 7.476, 11.575], [6.436, 2.477, 21.123], [9.174, 9.378, 18.801], [7.901, 2.475, 22.516], [9.857, 9.108, 16.853], [6.652, 4.072, 15.425], [1.183, 5.978, 21.126], [1.184, 9.482, 21.123], [1.186, 2.481, 21.132], [9.159, 9.491, 20.925], [3.947, 7.731, 22.882], [7.356, 9.786, 18.162], [10.442, 2.871, 17.157], [2.503, 6.319, 17.467], [6.754, 4.223, 22.945], [3.91, 9.492, 20.926], [8.669, 9.324, 15.214], [4.97, 2.35, 17.1], [3.946, 4.229, 22.892], [5.323, 7.726, 21.416], [7.906, 5.974, 22.514], [10.399, 6.014, 17.09], [1.509, 7.73, 22.935], [9.162, 2.478, 20.933], [5.317, 0.728, 21.415], [6.403, 3.965, 17.241], [4.949, 9.512, 17.179], [7.286, 7.989, 15.825], [0.068, 0.73, 21.418], [5.196, 0.752, 19.29], [6.331, 7.907, 17.524], [3.735, 9.703, 18.821], [6.759, 7.725, 22.941], [3.986, 5.826, 18.762], [6.29, 0.677, 17.148], [7.906, 9.479, 22.512], [3.896, 2.418, 18.842], [9.946, 0.714, 19.18], [2.124, 8.945, 18.053], [2.656, 5.978, 22.512], [6.433, 9.477, 21.126], [2.654, 2.479, 22.52], [9.193, 4.229, 22.889], [10.415, 4.297, 19.349], [1.502, 0.728, 22.944], [2.678, 0.926, 18.658], [5.474, 5.973, 17.366], [2.125, 3.934, 15.65], [7.518, 2.134, 17.806], [9.193, 0.727, 22.89], [10.425, 7.757, 19.236], [5.189, 4.183, 19.271], [9.268, 5.985, 18.803], [6.75, 0.728, 22.941], [9.815, 0.464, 14.344], [3.944, 0.73, 22.888], [1.505, 4.232, 22.947], [0.071, 7.73, 21.413], [9.267, 2.637, 18.671], [1.087, 7.74, 16.987], [0.07, 4.227, 21.421], [8.072, 4.509, 18.268], [9.16, 5.98, 20.929], [9.198, 7.732, 22.882], [3.913, 5.975, 20.929], [2.655, 9.482, 22.51], [3.911, 2.482, 20.934], [5.318, 4.224, 21.42], [2.723, 4.063, 18.645], [6.434, 5.973, 21.13], [1.294, 4.404, 17.229], [4.812, 7.747, 19.223], [7.873, 7.438, 18.717], [7.215, 0.229, 15.496], [1.668, 0.866, 15.947], [4.294, 2.195, 13.677], [9.386, 3.907, 14.2], [4.18, 5.871, 14.565], [3.304, 6.044, 10.88]]}, "structure_after_r2SCAN": {"cell_angstrom": [10.5, 10.5, 28.0], "elements": "O O O O Si O Si O O O O O Si O O Si Si Si O Si Si O O O Si O Si O O Si O O O Si O O O O O Si Si O O Si O O O O O Si Si O O O O O O Si Si O Si O O O Si Si O O Si O O Si O Hf Hf O O O O O O O O O O O O Hf O O Hf Hf O O O Hf Hf O O Hf O Hf Hf O Hf Hf Hf Hf O O Hf O Hf O O O O O O O O O O Hf O O O O Hf Hf Hf Hf O O O O Hf O Hf O O Hf O O O Cs Cs Cs Cs O", "tags": "010011110010000101000110111100010010000011101100100010111111000110101101212112222211122112221222111211121121112222121111211121222112122222212111111111", "positions_angstrom": [[7.958, 3.794, 7.414], [6.092, 8.63, 9.846], [5.118, 6.359, 5.114], [9.864, 5.05, 5.863], [2.888, 9.709, 9.324], [0.781, 2.836, 9.519], [3.446, 4.416, 10.83], [7.088, 7.405, 11.863], [9.252, 0.925, 7.565], [0.346, 1.408, 5.432], [5.046, 4.061, 11.322], [6.62, 9.999, 7.428], [1.799, 3.466, 8.376], [5.679, 4.941, 7.202], [5.818, 0.955, 5.255], [1.202, 8.399, 13.592], [1.825, 1.175, 6.11], [6.039, 8.591, 11.456], [1.164, 7.209, 6.321], [4.845, 2.131, 5.805], [5.746, 4.946, 5.57], [6.564, 3.39, 9.429], [7.044, 2.222, 11.713], [1.703, 10.051, 6.115], [0.937, 1.386, 10.233], [4.65, 8.093, 12.138], [7.858, 6.372, 10.869], [7.608, 4.848, 11.382], [5.318, 7.782, 7.443], [0.31, 5.913, 6.895], [3.46, 8.271, 5.769], [2.528, 3.798, 11.916], [8.858, 8.914, 8.594], [5.643, 9.071, 8.377], [2.838, 8.679, 10.541], [2.117, 8.838, 8.194], [7.311, 4.863, 5.105], [4.976, 3.59, 5.053], [1.847, 2.175, 7.398], [2.095, 8.552, 6.595], [8.952, 7.345, 9.024], [10.168, 8.142, 14.047], [7.798, 0.541, 9.817], [9.296, 1.217, 5.936], [1.081, 9.697, 12.59], [3.132, 3.921, 9.243], [4.357, 10.012, 8.695], [9.771, 6.56, 7.92], [9.39, 6.975, 10.601], [6.4, 3.652, 7.886], [5.002, 7.804, 5.843], [8.697, 2.614, 5.36], [2.08, 8.503, 14.977], [8.28, 0.032, 5.386], [10.38, 0.255, 9.729], [8.927, 0.225, 12.172], [6.439, 10.099, 11.937], [9.033, 0.021, 8.885], [7.573, 0.68, 11.424], [2.083, 7.329, 12.683], [6.719, 10.214, 5.79], [3.318, 1.574, 5.532], [5.481, 2.404, 7.316], [0.626, 1.577, 11.827], [10.467, 0.392, 12.744], [8.514, 4.124, 5.917], [2.345, 0.649, 9.845], [6.064, 8.851, 5.166], [6.562, 3.63, 10.992], [7.505, 6.563, 9.263], [1.253, 4.799, 7.627], [3.222, 7.489, 11.53], [7.169, 2.755, 21.017], [9.872, 9.642, 18.709], [8.634, 2.753, 22.41], [10.51, 9.32, 16.779], [7.453, 4.451, 15.33], [1.916, 6.256, 21.02], [1.916, 9.76, 21.017], [1.918, 2.759, 21.027], [9.892, 9.769, 20.82], [4.68, 8.009, 22.776], [8.095, 10.047, 17.96], [11.154, 3.163, 17.063], [3.183, 6.602, 17.385], [7.486, 4.501, 22.839], [4.643, 9.77, 20.821], [9.156, 9.49, 15.257], [5.687, 2.662, 16.974], [4.678, 4.507, 22.787], [6.056, 8.004, 21.311], [8.638, 6.252, 22.409], [11.078, 6.274, 16.985], [2.241, 8.008, 22.829], [9.894, 2.756, 20.828], [6.05, 1.006, 21.309], [7.159, 4.241, 17.111], [5.633, 9.784, 17.126], [7.784, 8.136, 15.762], [0.8, 1.009, 21.312], [5.924, 1.033, 19.178], [6.991, 8.176, 17.525], [4.404, 9.993, 18.723], [7.491, 8.004, 22.835], [4.676, 6.08, 18.663], [6.956, 0.96, 17.04], [8.638, 9.757, 22.406], [4.635, 2.704, 18.736], [10.649, 0.984, 19.058], [2.828, 9.251, 17.873], [3.388, 6.256, 22.406], [7.165, 9.755, 21.021], [3.387, 2.757, 22.414], [9.926, 4.508, 22.783], [11.151, 4.585, 19.244], [2.234, 1.006, 22.838], [3.398, 1.222, 18.553], [6.166, 6.223, 17.31], [2.805, 4.264, 15.484], [8.262, 2.39, 17.627], [9.925, 1.005, 22.784], [11.163, 8.026, 19.115], [5.894, 4.45, 19.189], [9.975, 6.247, 18.709], [7.483, 1.006, 22.835], [10.262, 0.551, 14.315], [4.676, 1.009, 22.783], [2.238, 4.51, 22.841], [0.803, 8.009, 21.307], [9.974, 2.917, 18.561], [1.746, 8.003, 16.897], [0.802, 4.505, 21.315], [8.774, 4.761, 18.24], [9.893, 6.258, 20.823], [9.93, 8.01, 22.776], [4.646, 6.254, 20.823], [3.387, 9.76, 22.404], [4.643, 2.761, 20.829], [6.05, 4.502, 21.314], [3.448, 4.319, 18.48], [7.167, 6.252, 21.024], [1.996, 4.694, 17.092], [5.498, 8.016, 19.137], [8.586, 7.727, 18.669], [7.706, 0.413, 15.355], [2.092, 1.051, 15.942], [4.518, 2.5, 13.791], [10.659, 4.428, 13.552], [5.158, 6.218, 14.481], [3.489, 6.083, 10.798]]}, "run_times": ["melt and quench of 2 cells with the learned potential PET-MAD, 64 runs (150 atoms): 2,106 to 4,467 s each on 4 vCPUs (AMD EPYC, Intel Xeon).", "r²SCAN relaxation, 127 runs (150 atoms): 109 to 1,030 s each on 16 vCPUs (AMD EPYC, Intel Xeon).", "HSE06 single point, 4 runs (150 atoms): 405 to 669 s each on 16 vCPUs (AMD EPYC, Intel Xeon)."]}